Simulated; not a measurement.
{"formula": "Pt2Ge3", "space_group": "Pnma", "property": "Seebeck coefficient against doping and temperature", "of": {"carriers": "holes"}, "method": {"name": "Boltzmann equation at a constant relaxation time, on HSE06's bands with spin–orbit coupling, as our own script fitted them to its levels and r²SCAN's", "program": "Our DFT code and BoltzTraP2 26.3.1", "known_error": "In our tests on five undoped semimetals at 300 K, it had the wrong sign in two, and missed the measured coefficients by 8 to 79 μV/K, while it gave another, Fe₂VAl, a false gap of about 1 eV. In later tests with our DFT code on ScAs and WSi₂, whose bands overlap by over 1 eV, it had the right signs, and missed their small coefficients by up to 7 μV/K. Our only test on a doped crystal whose bands overlap by over 0.1 eV in r²SCAN was Cu₃SbSe₄, which is really a semiconductor, and there it missed measured coefficients by up to 370 μV/K."}, "notes": ["Each mass is that of one parabolic band with as many holes and the same conductivity or Seebeck coefficient. Those are of the holes alone, and count the undoped crystal's own among them.", "The values without an axis are for grains of all orientations side by side.", "While one sign of carrier conducts, the coefficient depends on how the relaxation time changes with energy, and not on its length. The second set of values has scattering in proportion to the density of states, which in doped crystals missed measurements by more, nearly always falling short, and sometimes had the wrong sign. Among undoped semimetals it had the measured sign in CoSi, NbP, NbAs, TaAs and ScAs, but on r²SCAN's bands not in Fe₂VAl.", "Doping only moves the Fermi level in the static crystal's bands, which is crude at 10²¹ per cm³. Phonon drag and polarons are left out, and whether the crystal can be so doped or so heated isn't calculated."], "caution": "Some of these results are doubtful; see the notes after them.", "structure": {"cell": {"a": 16.414, "b": 3.452, "c": 6.212}, "sites": [["Pt", "4c", 0.0067, 0.25, 0.1964], ["Pt", "4c", 0.3295, 0.25, 0.2077], ["Ge", "4c", 0.0707, 0.25, 0.5621], ["Ge", "4c", 0.2682, 0.25, 0.8401], ["Ge", "4c", 0.3883, 0.25, 0.5885]], "relaxed_in": "r²SCAN", "starting_structure": "a calculated one from the Materials Project"}, "values": {"seebeck_coefficient_microvolt_per_K": null}, "ground_state": {"method": "r²SCAN", "program": "our DFT code", "energy_above_hull_meV_per_atom": 0, "magnetic_order": "none"}, "notes_on_the_results": {"notes": ["The interpolation misses further points by about 17 meV and puts a band edge 41 meV beyond every calculated level, which is more than our check allows. So the figures are only a guide, and aren't counted as this crystal's values.", "The bands are r²SCAN's, corrected by a fit to HSE06's own levels at 36 k-points. Near the edges the fit misses a point that is left out of it by about 5 meV, on average.", "The bands have an overlap of 3.03 eV, against an overlap of 2.60 eV in r²SCAN with spin–orbit coupling. A narrow gap or an overlap can change much with the method, and these results with it. HSE06 was made self-consistent on a thin k-mesh, which can widen a narrow gap by about 0.05 eV.", "Within 0.3 eV of their top, the valence bands have maxima at a point near k = (0.46, 0, 0.43) (2 valleys) and at a point near k = (0, 0, 0.15) (2 valleys, 0.06 eV lower). Here k is in the reciprocal axes of the conventional cell. Valleys with a barrier of under 15 meV between them count as one.", "BoltzTraP2 interpolated the bands from 670 k-points that symmetry leaves distinct, and misses further points in and around the overlap by about 17 meV.", "If the real crystal has a gap, even HSE06 may leave it too narrow or closed, since the structure was relaxed without one, which can move the bonds that set it.", "The undoped crystal's own electrons and holes change the coefficient by 10 μV/K or more up to 10²¹ per cm³ at 300 K, up to 10²¹ at 600 K and up to 10²¹ at 900 K, and the second set's often at heavier doping and lower temperature too. Those values, of which some even have their sign reversed, hang on the overlap, and on giving electrons and holes the same relaxation time.", "The undoped values hang on the overlap, and the coefficient above all on the assumption that electrons and holes have the same relaxation time.", "No doping that was calculated gives the coefficient the carriers' own sign, so they have no power factor.", "The remaining notes are on the crystal's structure and ground state.", "An estimate puts this formula's other structure higher. It rests on a stored DFT result in ABINIT's r²SCAN, shifted by a fit to the scale of our DFT code's r²SCAN. Only the shift depends on a structure that a learned potential relaxed."]}, "run_times": {"this_property": ["Our DFT code, r²SCAN+SOC single point with band energies, 19 runs (20 atoms, 160 k-points): from 76 s (bands at 6 k-points) to 2.1 min (bands at 48 k-points) on 16 vCPUs (AMD EPYC), summing to 33 min.", "Gaussian-process model of a hybrid's correction to the bands, 3 runs: 1 s each on 4 vCPUs (AMD EPYC), summing to 3 s.", "Our DFT code, HSE06+SOC single point with band energies, 5 runs (20 atoms, 15 k-points, bands at 6 k-points, light settings): 7.0 to 7.8 min each on 32 vCPUs (AMD EPYC), summing to 37 min.", "BoltzTraP2, band interpolation and Boltzmann transport (20 atoms, 28 bands, 670 irreducible k-points): 20 s on 4 vCPUs (AMD EPYC).", "BoltzTraP2, band interpolation and search for valleys (20 atoms, 28 bands, 670 irreducible k-points): 12 s on 4 vCPUs (AMD EPYC).", "Together these used 28 vCPU-hours."]}}